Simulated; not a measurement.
{"material": "amorphous Nb₀.₇Si₀.₃O₂.₃₅ on SiGe", "family": "amorphous insulators on silicon, germanium and other cubic channels", "design": {"channel": "SiGe", "host": "Nb", "guest": "Si", "share": 0.3, "nitrogen": 0}, "what": "one cell of amorphous Nb₀.₇Si₀.₃O₂.₃₅", "formula": "Nb22O73Si9", "method": "Quenched from the melt with the learned potential PET-MAD, which also gave the vibrations, and relaxed with its cell in r²SCAN (our DFT code). The gap with vibrations is from one snapshot, so its difference from the gap at rest is noisy. A gap is at Γ. It passes over one filled level for every 20 anions, and up to as many empty ones that are spread over fewer than ten atoms. The number of empty levels that are passed over is 0 in r²SCAN, 0 in HSE06, and in dielectric-dependent PBE0 0 at rest and 1 in the snapshot. So those four gaps may not all end on the same level. With no empty level passed over in each, and the same filled ones, the gaps would be 3.51, 4.56, 5.68 and 5.48 eV. Our DFT code is version 0.2.0, and VASP is version 6.6.1, in our patched build r10. PET-MAD gives forces in two ways, as the gradient of its energy and by a quicker direct prediction, which needn't agree with it. This cell was quenched with the gradient, and the glasses in the method's own check against measurements with the direct forces. The optical permittivity is from r²SCAN in VASP.", "check_against_measurements": {"summary": "This method failed its check, against internal photoemission from one group on 12 channels and photoemission from seven groups on silicon. Between channels, a change in the insulator's conduction edge over the channel's valence edge was 0.68 eV off (root mean square), where 0.5 was allowed and predicting no change gives 0.70. A change of insulator was 0.69 eV off for electrons, against 0.64, and 0.87 for holes, against 0.92. Without silica, both were about twice as far off as predicting no change. Against internal photoemission, the conduction edges of insulators other than silica lay 0.5 eV too low on silicon, on average, and 0.5 eV too high on germanium. Barriers for holes were 0.7 eV too high on average, and Al₂O₃'s and HfO₂'s on silicon 0.9 to 2.3 eV too high. Nine of the alloy channels weren't compared, SiGe among them. The channel's gap, which the barrier for electrons subtracts, is unchecked, as are the density, the permittivity and the bonds.", "properties": {}}, "caveats": ["By our own rule, a cell is partly crystallised if its cations' strongest Bragg peak is over half a perfect crystal's. Glassy ones have 0.15 to 0.4 of it, and some lie between.", "The hybrid's gaps of these glasses can miss those of real films by about 2 eV either way. Silica's is 9.9 eV against a measured 8.9 (Afanas'ev and Stesmans, 2000)."], "quench_ps": 14.1, "partly_crystallised": false, "density_g_cm3": 3.543, "optical_permittivity_zz": 3.478, "gap_ev": {"r2scan": 3.506, "hse06": 4.558, "dielectric_dependent_pbe0": 5.677, "dielectric_dependent_pbe0_with_vibrations": 5.605}, "cations": {"Nb": {"anions_around": 5.364, "median_bond_angstrom": 1.937}, "Si": {"anions_around": 4.0, "median_bond_angstrom": 1.618}}, "largest_force_left_ev_angstrom": 0.036, "structure_from_learned_potential": {"lattice_angstrom": [[11.894, 0.0, 0.0], [0.0, 11.894, 0.0], [0.0, 0.0, 11.894]], "sites_fractional": [["O", 0.246, 0.1243, 0.9494], ["O", 0.73, 0.4686, 0.5572], ["Nb", 0.5959, 0.7359, 0.7415], ["O", 0.8718, 0.9886, 0.6851], ["Nb", 0.4415, 0.7826, 0.4734], ["O", 0.7924, 0.1144, 0.8656], ["O", 0.2541, 0.5727, 0.3642], ["O", 0.5958, 0.0538, 0.3733], ["O", 0.6571, 0.3173, 0.3735], ["O", 0.849, 0.8744, 0.505], ["O", 0.8106, 0.9736, 0.0544], ["O", 0.4294, 0.3235, 0.9046], ["Si", 0.3014, 0.2433, 0.2572], ["O", 0.8301, 0.6266, 0.3316], ["O", 0.8002, 0.7431, 0.1328], ["Nb", 0.2956, 0.2748, 0.9655], ["Nb", 0.0767, 0.4972, 0.0611], ["O", 0.9002, 0.2273, 0.6789], ["Si", 0.28, 0.4861, 0.2642], ["O", 0.2742, 0.0791, 0.5141], ["Nb", 0.8418, 0.383, 0.0099], ["O", 0.0323, 0.5883, 0.405], ["Nb", 0.0982, 0.7696, 0.9306], ["Nb", 0.8876, 0.8702, 0.1515], ["O", 0.7353, 0.2621, 0.0391], ["Si", 0.644, 0.0126, 0.2524], ["O", 0.231, 0.762, 0.824], ["O", 0.7005, 0.6124, 0.7237], ["O", 0.7608, 0.9449, 0.2778], ["O", 0.0669, 0.3849, 0.7547], ["O", 0.48, 0.7102, 0.3553], ["O", 0.6104, 0.1958, 0.5509], ["O", 0.0295, 0.0513, 0.4133], ["Nb", 0.6111, 0.3608, 0.5391], ["O", 0.1198, 0.0505, 0.105], ["O", 0.861, 0.3491, 0.8546], ["Si", 0.1296, 0.0559, 0.9678], ["Nb", 0.9274, 0.1145, 0.7634], ["O", 0.166, 0.2087, 0.272], ["O", 0.9884, 0.7486, 0.8415], ["O", 0.6102, 0.8011, 0.9013], ["Nb", 0.4833, 0.4572, 0.8113], ["Nb", 0.8048, 0.5857, 0.1851], ["O", 0.0829, 0.0905, 0.6819], ["Nb", 0.5364, 0.8614, 0.0245], ["O", 0.329, 0.251, 0.1238], ["O", 0.7931, 0.4059, 0.2015], ["Nb", 0.8903, 0.9863, 0.3871], ["O", 0.414, 0.9361, 0.4256], ["O", 0.2085, 0.2849, 0.5717], ["O", 0.6715, 0.1311, 0.1843], ["O", 0.5773, 0.3862, 0.7139], ["Si", 0.3277, 0.0358, 0.3974], ["Nb", 0.1055, 0.065, 0.2623], ["O", 0.4853, 0.4197, 0.5032], ["O", 0.1944, 0.3877, 0.9726], ["O", 0.7761, 0.5205, 0.022], ["O", 0.7959, 0.1013, 0.4429], ["O", 0.9843, 0.5057, 0.9172], ["Si", 0.6631, 0.0901, 0.4873], ["O", 0.071, 0.759, 0.5108], ["O", 0.2532, 0.2502, 0.773], ["O", 0.2999, 0.7286, 0.521], ["Si", 0.7785, 0.9149, 0.6203], ["Nb", 0.2235, 0.1341, 0.6572], ["O", 0.1602, 0.931, 0.9211], ["O", 0.3763, 0.5345, 0.1804], ["O", 0.9382, 0.8285, 0.3151], ["O", 0.4996, 0.7174, 0.0816], ["O", 0.551, 0.7487, 0.5865], ["Nb", 0.3243, 0.8866, 0.8268], ["O", 0.8458, 0.6581, 0.5575], ["Nb", 0.9334, 0.7062, 0.4365], ["Nb", 0.5162, 0.5582, 0.113], ["O", 0.1422, 0.6359, 0.0093], ["Nb", 0.1709, 0.6343, 0.4871], ["O", 0.0242, 0.1109, 0.9047], ["Nb", 0.7242, 0.0966, 0.0019], ["O", 0.3396, 0.455, 0.7429], ["O", 0.5286, 0.5055, 0.9687], ["O", 0.9809, 0.357, 0.0749], ["Si", 0.7908, 0.5612, 0.637], ["O", 0.6427, 0.5845, 0.1996], ["O", 0.4482, 0.8363, 0.7567], ["Si", 0.9515, 0.4395, 0.8031], ["O", 0.3709, 0.1442, 0.3226], ["O", 0.6706, 0.9856, 0.574], ["O", 0.9631, 0.5703, 0.1447], ["O", 0.2999, 0.0165, 0.7376], ["O", 0.1702, 0.5293, 0.6006], ["O", 0.5934, 0.0273, 0.9719], ["O", 0.5554, 0.3832, 0.166], ["Nb", 0.672, 0.3063, 0.2209], ["O", 0.9484, 0.0208, 0.2287], ["O", 0.3191, 0.3648, 0.3136], ["Nb", 0.2063, 0.3894, 0.6835], ["O", 0.227, 0.9809, 0.3162], ["O", 0.3943, 0.9018, 0.9736], ["O", 0.0107, 0.8334, 0.0682], ["O", 0.8973, 0.51, 0.7031], ["O", 0.7266, 0.8263, 0.7052], ["O", 0.496, 0.6129, 0.7829], ["O", 0.5702, 0.9308, 0.1726], ["O", 0.1695, 0.4684, 0.1873]]}, "structure_after_r2scan": {"lattice_angstrom": [[12.154, 0.346, 0.116], [0.346, 11.643, -0.249], [0.116, -0.249, 11.49]], "sites_fractional": [["O", 0.2285, 0.1226, 0.9307], ["O", 0.7395, 0.4732, 0.5515], ["Nb", 0.5956, 0.739, 0.7391], ["O", 0.8758, 0.9881, 0.6969], ["Nb", 0.4424, 0.7613, 0.4624], ["O", 0.7704, 0.1222, 0.8526], ["O", 0.2565, 0.5638, 0.3794], ["O", 0.5936, 0.0565, 0.3867], ["O", 0.6663, 0.3182, 0.3802], ["O", 0.8445, 0.8761, 0.5068], ["O", 0.8107, 0.975, 0.0432], ["O", 0.4285, 0.3279, 0.9065], ["Si", 0.3007, 0.2278, 0.2498], ["O", 0.8273, 0.638, 0.3389], ["O", 0.8006, 0.7475, 0.1274], ["Nb", 0.2957, 0.2683, 0.9512], ["Nb", 0.0775, 0.4946, 0.0724], ["O", 0.8724, 0.2253, 0.6489], ["Si", 0.2807, 0.4756, 0.2702], ["O", 0.2669, 0.0699, 0.4984], ["Nb", 0.8596, 0.3737, 0.0204], ["O", 0.0404, 0.5912, 0.4099], ["Nb", 0.1099, 0.7565, 0.9177], ["Nb", 0.8893, 0.871, 0.144], ["O", 0.7496, 0.2594, 0.0469], ["Si", 0.643, 0.0186, 0.2581], ["O", 0.2543, 0.7481, 0.8258], ["O", 0.7045, 0.6144, 0.7305], ["O", 0.7627, 0.951, 0.2752], ["O", 0.078, 0.3781, 0.7449], ["O", 0.47, 0.6712, 0.3391], ["O", 0.6, 0.2121, 0.562], ["O", 0.0249, 0.0517, 0.4159], ["Nb", 0.6167, 0.3765, 0.5454], ["O", 0.1153, 0.048, 0.0994], ["O", 0.8946, 0.3111, 0.8566], ["Si", 0.1186, 0.0551, 0.9573], ["Nb", 0.9122, 0.1363, 0.758], ["O", 0.1691, 0.202, 0.2761], ["O", 0.0178, 0.7232, 0.8142], ["O", 0.6041, 0.7996, 0.9097], ["Nb", 0.4829, 0.4656, 0.8219], ["Nb", 0.7985, 0.5927, 0.1856], ["O", 0.0748, 0.1243, 0.6765], ["Nb", 0.5242, 0.8749, 0.029], ["O", 0.3244, 0.2345, 0.1119], ["O", 0.797, 0.4122, 0.2046], ["Nb", 0.8891, 0.9897, 0.388], ["O", 0.4141, 0.9137, 0.4059], ["O", 0.224, 0.2939, 0.5593], ["O", 0.6624, 0.1361, 0.1864], ["O", 0.5888, 0.396, 0.7263], ["Si", 0.325, 0.0165, 0.3797], ["Nb", 0.1025, 0.0619, 0.2613], ["O", 0.4973, 0.4519, 0.5117], ["O", 0.1939, 0.3847, 0.9688], ["O", 0.7869, 0.5155, 0.02], ["O", 0.7893, 0.1068, 0.4495], ["O", 0.9794, 0.486, 0.9275], ["Si", 0.6604, 0.1004, 0.5003], ["O", 0.0677, 0.7743, 0.5143], ["O", 0.2686, 0.2507, 0.7635], ["O", 0.3031, 0.7329, 0.5252], ["Si", 0.7793, 0.9218, 0.6322], ["Nb", 0.2175, 0.1361, 0.6471], ["O", 0.154, 0.924, 0.9076], ["O", 0.3658, 0.5287, 0.1798], ["O", 0.9398, 0.828, 0.3101], ["O", 0.4788, 0.7355, 0.0959], ["O", 0.5542, 0.7389, 0.5747], ["Nb", 0.3206, 0.8875, 0.8232], ["O", 0.8621, 0.6539, 0.5722], ["Nb", 0.9339, 0.7082, 0.4412], ["Nb", 0.5039, 0.5788, 0.1346], ["O", 0.1432, 0.6223, 0.0054], ["Nb", 0.171, 0.6467, 0.4992], ["O", 0.0077, 0.107, 0.9043], ["Nb", 0.717, 0.0961, 0.9966], ["O", 0.3472, 0.461, 0.7419], ["O", 0.5213, 0.5193, 0.9847], ["O", 0.9917, 0.348, 0.0922], ["Si", 0.7987, 0.5576, 0.642], ["O", 0.644, 0.6011, 0.1986], ["O", 0.4523, 0.8487, 0.7517], ["Si", 0.9612, 0.4192, 0.8042], ["O", 0.3717, 0.1204, 0.3046], ["O", 0.6737, 0.0031, 0.5949], ["O", 0.9628, 0.5754, 0.1525], ["O", 0.2783, 0.0051, 0.7209], ["O", 0.1688, 0.5482, 0.6197], ["O", 0.5857, 0.0314, 0.9758], ["O", 0.5612, 0.3991, 0.1805], ["Nb", 0.6771, 0.3131, 0.222], ["O", 0.9457, 0.0239, 0.226], ["O", 0.325, 0.3501, 0.3122], ["Nb", 0.2186, 0.3982, 0.6798], ["O", 0.2238, 0.965, 0.3004], ["O", 0.3852, 0.9198, 0.974], ["O", 0.0092, 0.8263, 0.0524], ["O", 0.8904, 0.4893, 0.7147], ["O", 0.7217, 0.8307, 0.7087], ["O", 0.4981, 0.6215, 0.7856], ["O", 0.5687, 0.935, 0.1815], ["O", 0.1691, 0.4614, 0.1984]]}, "run_times": ["r²SCAN and HSE06 on the channel's crystal in our DFT code (8 atoms): 40 s on 16 vCPUs (AMD EPYC).", "melt and quench of the insulator on the channel with PET-MAD, 10 runs (228 atoms): 919 to 1,543 s each on 16 vCPUs (AMD EPYC).", "r²SCAN relaxation of the stack in our DFT code, 10 runs (228 atoms): 334 to 1,679 s each on 16 vCPUs (AMD EPYC, Intel Xeon).", "melt, quench and vibrations of the glass with PET-MAD, on its energy's gradient, 6 runs (104 atoms): 2,928 to 3,468 s each on 4 vCPUs (AMD EPYC, Intel Xeon).", "r²SCAN relaxation of the glass in our DFT code, 6 runs (104 atoms): 152 to 930 s each on 16 vCPUs (AMD EPYC, Intel Xeon).", "levels of the glass in our DFT code, once with HSE06 and twice with dielectric-dependent PBE0, 6 runs (104 atoms): 268 to 694 s each on 16 vCPUs (AMD EPYC, Intel Xeon)."]}